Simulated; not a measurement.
{"formula": "GdPd3", "space_group": "Pm-3m", "property": "relaxed structure and formation energy", "method": {"name": "r²SCAN", "program": "dft", "known_error": "On alloys and other crystals with few anions or none in our tests, it missed measured formation enthalpies by 0.05 eV per atom and volumes by 1.5% on average. Its competing phases and elements may have used one too. Put on one zero, their energies agreed within 0.13 meV per atom in nine of ten, but about one magnetic run in fifty ended in another state."}, "notes": ["A learned potential took the relaxation's first steps, and DFT finished it. No distortion of lower symmetry was looked for, except any that an order of spins or orbitals brings, so the crystal may be unstable against one.", "The hull is built from a list of measured and predicted phases of these elements, in the same method. Most of those were relaxed by a learned potential and then loosely by DFT, which in a few left the potential's cell as it was.", "In our tests the cohesive energies of 22 transition metals missed by 0.4 eV per atom on average, and a compound carries its elements' errors in proportion.", "The states at the Fermi level are averaged over about 0.1 eV.", "r²SCAN can choose the wrong magnetic order in a metal."], "caution": "Some of these results are doubtful; see the notes after them.", "structure": {"cell": {"a": 4.115}, "sites": [["Gd", "1a", 0, 0, 0], ["Pd", "3c", 0, 0.5, 0.5]], "relaxed_in": "r²SCAN", "before_relaxation": {"source": "a measured one from the Crystallography Open Database", "space_group": "Pm-3m", "cell": {"a": 4.08}, "sites": [["Gd", "1a", 0, 0, 0], ["Pd", "3c", 0, 0.5, 0.5]]}}, "values": {"formation_energy_eV_per_atom": -0.852, "energy_above_hull_meV_per_atom": 0, "cohesive_energy_eV_per_atom": 4.93, "band_gap_eV": 0.0, "states_at_fermi_level_per_eV_per_atom": 0.27, "unenhanced_sommerfeld_coefficient_mJ_per_K2_per_mol_of_atoms": 0.64, "density_g_per_cm3": 11.36, "volume_Å3_per_atom": 17.42, "magnetic_order": "antiferromagnetic", "kind_of_order_is_decided_in_this_method": false, "net_moment_μB_per_formula_unit": 0.0, "dimensions_of_bonding": 3, "is_polar": false, "nearest_neighbours_Å": {"Gd–Pd": 2.91}, "neighbours": {"Gd": "12 Pd at 2.91 Å [cuboctahedron]", "Pd": "4 Gd at 2.91 Å and 8 Pd at 2.91 Å [cuboctahedron]"}, "lowest_mixture_of_other_formulas": [{"formula": "Gd2Pd7", "space_group": "R-3m", "share_of_atoms": 0.818, "formation_energy_eV_per_atom": -0.656, "structure_is_by_analogy": true}, {"formula": "Gd3Pd5", "space_group": "Cmcm", "share_of_atoms": 0.182, "formation_energy_eV_per_atom": -0.869, "structure_is_from": "OQMD"}], "energy_above_that_mixture_meV_per_atom": -157}, "measured": ["Measured at an unlisted temperature: a = 4.080 Å (Pramana, Journal of Physics 22, 329, 1984; COD 1522422). The relaxed volume is 2.6% larger.", "The measured enthalpy of formation is −0.826 ± 0.028 eV per atom, by direct synthesis calorimetry, taken here to be of the form with space group Pm-3m (Guo and Kleppa, Journal of Alloys and Compounds, 1995).", "The measured magnetic order is antiferromagnetic, down to 1.8 K, by magnetic susceptibility, on a polycrystal (Pandey et al., arXiv:1611.01672, 2016).", "The measured Néel temperature is 6.5 K, by magnetic susceptibility, on a polycrystal (Pandey et al., arXiv:1611.01672, 2016).", "The measured Weiss temperature is 6 ± 2 K, from a Curie–Weiss fit, on a polycrystal (Pandey et al., arXiv:1611.01672, 2016).", "A measured enthalpy of formation is usually for about 298 K, and from the elements in their standard states. It includes zero-point motion and the heat that the compound and its elements take up from 0 K, which a calculated formation energy leaves out.", "A real order can be non-collinear, or repeat over a longer distance than any of the few arrangements that are calculated.", "Measured: formation enthalpy -319 kJ/mol (powder, direct synthesis calorimetry).", "Measured: saturation moment per atom 1.75 μB (cubic AuCu3 type, 1.8 K, isothermal magnetisation).", "Measured: volume 16.98 Å³/atom (diffraction)."], "notes_on_the_results": {"notes": ["The formation energy is relative to ferromagnetic hcp Gd and fcc Pd (ferromagnetic in r²SCAN, unlike the real metal; the moments lower it by about 10 meV per atom).", "Learned potentials relaxed some other structures of this formula and put them higher, and DFT didn't calculate them. The nearest is in space group R-3m, and is estimated to lie about 135 meV per atom higher.", "The relaxed crystal is itself among the listed phases, one from the Materials Project, and the Materials Project or the COD lists a sample in its space group.", "The magnetic order is undecided, since the lowest states are too close to rank with confidence."]}, "run_times": {"relaxation_and_ground_state": ["r²SCAN single point, 6 runs (spin-polarised): from 7 s (4 atoms, 128 k-points) to 13 s (8 atoms, 432 k-points, light settings) on 4 vCPUs (AMD EPYC), summing to 56 s.", "r²SCAN single point (8 atoms, 12×12×12 k-mesh, spin-polarised): 16 s on 16 vCPUs (AMD EPYC).", "r²SCAN relaxation (4 atoms, 9×9×9 k-mesh, spin-polarised, 5 steps): 9 s on 4 vCPUs (AMD EPYC).", "r²SCAN relaxation (4 atoms, 3,456 k-points, spin-polarised, 5 steps): 8 s on 16 vCPUs (AMD EPYC).", "r²SCAN single point with band energies (8 atoms, 12×12×12 k-mesh, bands at 68 k-points, spin-polarised): 15 s on 16 vCPUs (AMD EPYC).", "Together these used 15 vCPU-minutes."]}}